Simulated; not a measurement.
{"formula": "Hf2ZrNi2Pd2As4", "space_group": "Pm", "property": "orbital make-up of the electronic states", "method": {"name": "r²SCAN, with Löwdin's projections of the states", "program": "our DFT code", "known_error": "In our tests on 61 crystals, our DFT code and VASP agreed within 0.05 eV on a centre and 1 point on a share nine times in ten, but another choice of orbitals often changes a share by 10 to 60% of itself, and typically moves a centre by 0.1 eV, or by 0.3 for an early metal's d and 0.7 for a metal's p."}, "notes": ["Our DFT code projects the states on free atoms' orbitals, made orthogonal by Löwdin's method, and our own script averages over energy, so counts and shares are approximate.", "A shell's centre is the mean energy of the middle 80% of its filled states, over all its element's atoms, and its marks are the means around their 10% and 90% points. Its count includes its share of the bonds, so a formally empty shell has one too.", "Energies are from the Fermi level, and states are counted down to −12 eV, or −17 for Hf 5d, Zr 4d, As 4s and As 4p. A shell may have gaps between its marks, so its centre is a mean and needn't be a level. Weight in a distant band can pull a mark far out, and the centre too.", "Densities of states are of both spins, and are converged to about 5%, except beside narrow peaks and in dips. Those at the Fermi level are averaged over about 0.1 eV, so beside a steep edge they take in its tail.", "The rest of the states lies in shells that aren't named, such as most elements' outer s, or in no orbital, as between the atoms. Most metals' empty p shells aren't projected on, so their neighbours' counts and shares take in part of that weight.", "These states are calculated without spin–orbit coupling, which would split Hf 5d."], "structure": {"cell": {"a": 6.585, "b": 3.849, "c": 7.384, "beta": 91.03}, "sites": [["Hf", "1a", 0, 0, 0], ["Hf", "1b", 0.0692, 0.5, 0.6144], ["Zr", "1a", 0.5119, 0, 0.133], ["Ni", "1a", 0.9185, 0, 0.3634], ["Ni", "1b", 0.1568, 0.5, 0.2516], ["Pd", "1a", 0.392, 0, 0.7421], ["Pd", "1b", 0.6965, 0.5, 0.8701], ["As", "1a", 0.2869, 0, 0.419], ["As", "1a", 0.7874, 0, 0.6637], ["As", "1b", 0.2839, 0.5, 0.9479], ["As", "1b", 0.7914, 0.5, 0.2156]], "relaxed_in": "r²SCAN", "starting_structure": "a calculated one from the Open Quantum Materials Database"}, "values": {"filled_shells": {"Hf 5d": {"electrons_per_atom": 3.1, "centre_eV": -3.37, "lower_mark_eV": null, "upper_mark_eV": -0.9}, "Zr 4d": {"electrons_per_atom": 3.1, "centre_eV": -3.03, "lower_mark_eV": -7.9, "upper_mark_eV": -0.8}, "Ni 3d": {"electrons_per_atom": 8.9, "centre_eV": -2.4, "lower_mark_eV": -4.2, "upper_mark_eV": -1.1}, "Pd 4d": {"electrons_per_atom": 9.2, "centre_eV": -3.74, "lower_mark_eV": -5.5, "upper_mark_eV": -1.8}, "As 4s": {"electrons_per_atom": 1.5, "centre_eV": -12.25, "lower_mark_eV": -13.1, "upper_mark_eV": -7.9}, "As 4p": {"electrons_per_atom": 3.8, "centre_eV": -4.39, "lower_mark_eV": -6.6, "upper_mark_eV": -1.4}}, "states_at_the_fermi_level_per_eV_per_atom": 0.11, "mean_states_per_eV_per_atom_in_ranges_from_the_fermi_level": {"−1.5 to 0 eV": 0.52, "−0.3 to 0 eV": 0.15, "0 to 0.3 eV": 0.27, "0 to 1.5 eV": 0.48}, "shares_at_the_fermi_level_percent": {"Ni 3d": 24, "Hf 5d": 23, "As 4p": 20, "Zr 4d": 18, "Pd 4d": 9, "As 4s": 1, "the rest": 5}, "states_at_the_fermi_level_per_eV_per_atom_of_its_element": {"Hf 5d": 0.14, "Zr 4d": 0.22, "Ni 3d": 0.14, "Pd 4d": 0.053, "As 4s": 0.004, "As 4p": 0.059}}, "ground_state": {"method": "r²SCAN", "program": "our DFT code", "energy_above_hull_meV_per_atom": 6, "magnetic_order": "none"}, "notes_on_the_results": {"notes": ["Part of Hf 5d lies far down, among the s bands, which pull its lower mark down to −8.7 eV, so that isn't given as a value.", "Within 1.5 eV of the Fermi level the density of states, per eV and atom and averaged over about 0.1 eV, is highest (1.06) at −0.85 eV. Within 1.5 eV of the Fermi level it is lowest (0.11) at −0.05 eV."]}, "run_times": {"this_property": ["Our DFT code, r²SCAN single point with density of states (11 atoms, 270 k-points, 1,530-point k-mesh for the density of states): 3.5 min on 16 vCPUs (Intel Xeon)."]}}